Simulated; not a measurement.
{"formula": "SnWO4", "space_group": "Pnna", "property": "Seebeck coefficient against doping and temperature", "of": {"carriers": "holes"}, "method": {"name": "Boltzmann equation at a constant relaxation time, on HSE06's bands with spin–orbit coupling, as our own script fitted them to its levels and r²SCAN's", "program": "The DFT code and BoltzTraP2 26.3.1", "known_error": "In our only tests with gaps over 1 eV in r²SCAN, on three oxides and TiCoSb, whose gaps reach 2.2 eV, it fell short of all 14 measured coefficients, typically by a third. Our checks add no k-points between the lines that a note describes, so a value can occasionally be off by several times what they show, above all where many bands cross near an edge, as in a supercell."}, "notes": ["Each mass is that of one parabolic band with as many holes and the same conductivity or Seebeck coefficient.", "The values without an axis are for grains of all orientations side by side.", "While one sign of carrier conducts, the coefficient depends on how the relaxation time changes with energy, and not on its length. The second set of values has scattering in proportion to the density of states, which in doped crystals missed measurements by more, nearly always falling short, and sometimes had the wrong sign.", "Doping only moves the Fermi level in the static crystal's bands, which is crude at 10²¹ per cm³. Phonon drag and polarons are left out, and whether the crystal can be so doped or so heated isn't calculated.", "The remaining notes are on the crystal's structure and ground state.", "The gap in r²SCAN is typically 20 to 30% too narrow, by our tests."], "caution": "Some of these results are doubtful; see the notes after them.", "values": {"net_doping_per_cm3": [1e+18, 1e+19, 1e+20, 1e+21], "seebeck_coefficient_microvolt_per_K": {"300 K": [706, 508, 310, 122], "600 K": [770, 572, 374, 177], "900 K": [801, 602, 404, 204]}, "seebeck_coefficient_with_scattering_by_density_of_states_microvolt_per_K": {"300 K": [689, 491, 297, 124], "600 K": [766, 567, 369, 174], "900 K": [797, 598, 400, 201]}, "seebeck_coefficient_by_axis_microvolt_per_K": {"a": {"300 K": [720, 522, 324, 130], "600 K": [776, 577, 378, 178], "900 K": [801, 602, 404, 202]}, "b": {"300 K": [712, 513, 314, 115], "600 K": [767, 569, 370, 173], "900 K": [799, 601, 402, 204]}, "c": {"300 K": [686, 488, 292, 114], "600 K": [765, 567, 369, 178], "900 K": [801, 603, 404, 207]}}, "conductivity_over_relaxation_time_1e18_per_ohm_m_s": {"300 K": [0.01, 0.1, 1.0, 10], "600 K": [0.01, 0.1, 1.0, 10], "900 K": [0.0099, 0.099, 0.99, 9.8]}, "conductivity_over_relaxation_time_by_axis_1e18_per_ohm_m_s": {"a": {"300 K": [0.013, 0.13, 1.3, 14], "600 K": [0.014, 0.14, 1.4, 14], "900 K": [0.014, 0.14, 1.4, 14]}, "b": {"300 K": [0.0065, 0.065, 0.65, 6.5], "600 K": [0.0063, 0.063, 0.63, 6.2], "900 K": [0.0061, 0.061, 0.61, 6.0]}, "c": {"300 K": [0.011, 0.11, 1.1, 9.3], "600 K": [0.0098, 0.098, 0.97, 9.4], "900 K": [0.0095, 0.095, 0.95, 9.4]}}, "undoped_seebeck_coefficient_microvolt_per_K": {"900 K": -340}, "undoped_seebeck_coefficient_with_scattering_by_density_of_states_microvolt_per_K": {"900 K": -783}, "undoped_seebeck_coefficient_by_axis_microvolt_per_K": {"a": {"900 K": -563}, "b": {"900 K": 1254}, "c": {"900 K": -288}}, "undoped_conductivity_over_relaxation_time_1e18_per_ohm_m_s": {"900 K": 4.5e-05}, "undoped_conductivity_over_relaxation_time_by_axis_1e18_per_ohm_m_s": {"a": {"900 K": 8.3e-05}, "b": {"900 K": 1e-05}, "c": {"900 K": 4.1e-05}}, "undoped_carriers_of_each_sign_per_cm3": {"900 K": 1600000000000000.0}, "fermi_level_below_the_valence_band_top_eV": {"300 K": [-0.15, -0.09, -0.03, 0.06], "600 K": [-0.35, -0.23, -0.11, 0.04], "900 K": [-0.56, -0.38, -0.2, 0.0]}, "conductivity_mass_in_electron_masses": {"300 K": [2.8, 2.8, 2.8, 2.8], "600 K": [2.8, 2.8, 2.8, 2.8], "900 K": [2.9, 2.9, 2.9, 2.9]}, "seebeck_mass_in_electron_masses": {"300 K": [5.2, 5.2, 5.1, 4.6], "600 K": [4.3, 4.3, 4.2, 3.9], "900 K": [3.6, 3.6, 3.6, 3.3]}, "highest_power_factor_over_relaxation_time_1e10_W_per_m_K2_s": {"300 K": 16, "600 K": 31, "900 K": 41}, "doping_at_that_power_factor_per_cm3": {"300 K": 6e+20, "600 K": 1e+21, "900 K": 1e+21}, "seebeck_coefficient_at_that_power_factor_microvolt_per_K": {"300 K": 164, "600 K": 177, "900 K": 204}, "gap_of_these_bands_eV": 2.05}, "structure": {"cell": {"a": 5.629, "b": 11.713, "c": 5.018}, "sites": [["Sn", "4c", 0.25, 0, 0.2132], ["W", "4d", 0.6616, 0.25, 0.25], ["O", "8e", 0.0965, 0.1049, 0.8988], ["O", "8e", 0.1311, 0.7036, 0.999]], "relaxed_in": "r²SCAN", "starting_structure": "a measured one from the Crystallography Open Database"}, "ground_state": {"method": "r²SCAN", "program": "dft", "energy_above_hull_meV_per_atom": 2, "magnetic_order": "none"}, "notes_on_the_results": {"notes": ["The bands are r²SCAN's, corrected by a fit to HSE06's own levels at 38 k-points. Near the edges the fit misses a point that is left out of it by about 2 meV, on average.", "The bands have a gap of 2.05 eV, against a gap of 1.47 eV in r²SCAN with spin–orbit coupling.", "Within 0.3 eV of their top, the valence bands have maxima at a point near k = (0, 0, 0.24) (2 valleys) and at the zone-boundary point k = (0, 0.5, 0) (one valley, 0.03 eV lower). Here k is in the reciprocal axes of the conventional cell. Valleys with a barrier of under 15 meV between them count as one. Where two bands cross, the interpolation can make the crossing look like a valley.", "The sums count the calculated bands' states within 1.2 eV of the band edges, with BoltzTraP2's limit on the Fermi function's argument (fd._FD_XMAX) set to 60. For the second set, our script finds the mean squared velocity at each energy in bins of 0.005 meV, on up to eight randomly shifted k-meshes.", "BoltzTraP2 interpolated the bands from 747 k-points that symmetry leaves distinct, and misses further points near the edges by about 1 meV. The crystal's lattice planes lie up to 11.7 Å apart, so each k-point near a band edge was put on a line of 16 across the zone, at right angles to those planes. As a check, the sums were repeated with lines of half as many, and with a Fourier series that is smoother from one line to the next, each time with other random shifts. That changes the given tables of Seebeck coefficients and conductivities by 5% or less, with a coefficient's size taken as at least 86 μV/K and at most 500.", "The undoped values hang on the gap, and the coefficient above all on the assumption that electrons and holes have the same relaxation time. At 900 K they hold only for a perfect crystal, since a real one's defects can outnumber so few carriers. At 300 and 600 K so few carriers cross the gap that they aren't given.", "The highest power factor is sought among the dopings of 10¹⁷ to 10²¹ per cm³ that give the coefficient the carriers' own sign, and leave the Fermi level within 0.5 eV of the gap. At 600 and 900 K it is still rising at one of those limits."]}, "run_times": {"this_property": ["r²SCAN+SOC single point with band energies, 15 runs (24 atoms, 24 k-points): from 15 s (bands at 8 k-points) to 8.9 min (bands at 66 k-points) on 16 vCPUs, summing to 25 min.", "Gaussian-process model of a hybrid's correction to the bands, 3 runs: 1 to 2 s each on 4 vCPUs (AMD EPYC), summing to 5 s.", "HSE06+SOC single point with band energies, 5 runs (24 atoms, 18 k-points, bands at 6 k-points, light settings): 94 s to 2.4 min each on 32 vCPUs (AMD EPYC), summing to 9.5 min.", "BoltzTraP2, band interpolation and Boltzmann transport, 3 runs (24 atoms, 8 bands): from 9 s (405 irreducible k-points) to 11 s (747 irreducible k-points) on 4 vCPUs (Intel Xeon), summing to 31 s.", "BoltzTraP2, band interpolation and search for valleys (24 atoms, 8 bands, 225 irreducible k-points): 2 s on 4 vCPUs (Intel Xeon).", "Together these used 12 vCPU-hours."]}}